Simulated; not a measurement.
{"formula": "C12H12Cl2CuN8O8", "space_group": "C2/m", "property": "relaxed structure and formation energy", "method": {"name": "r²SCAN+rVV10", "program": "dft", "known_error": "On molecular and organic crystals with hydrogen in our tests, none with a Hubbard U, it put 14 formation energies 0.1 eV per atom below their measured enthalpies, and made volumes 5% too small, on average. Its competing phases and elements may have used any of our builds. Put on one zero, their energies agreed within 0.13 meV per atom in nine of ten, but about one magnetic run in fifty ended in another state."}, "notes": ["The hull is built from a list of measured and predicted phases of these elements, in the same method. Most of those were relaxed by a learned potential and then loosely by DFT, which in a few left the potential's cell as it was.", "In our tests the cohesive energies of 22 transition metals missed by 0.4 eV per atom on average, and a compound carries its elements' errors in proportion.", "The formation energy leaves out zero-point energy, which matters with so much hydrogen, and in our tests those of compounds rich in N–H bonds lay 0.06 to 0.19 eV per atom below their measured enthalpies.", "The cohesive energy is relative to free atoms, and not to free molecules.", "An organic compound can lie far above the hull and still keep, since its bonds change only over high barriers.", "The groups are judged by their atoms' distances, and leave out bonds to metals.", "A label such as C1 counts that element's sites, in the structure's order.", "The formation energy is relative to fcc Cu, graphite, O₂ molecules, N₂ molecules, H₂ molecules and Cl₂ molecules.", "Our list of phases has no other structure of this formula, so none was compared.", "Without a U, the gap in r²SCAN+rVV10 of a compound with moments on an open d shell can be several times too narrow.", "r²SCAN+rVV10 can choose the wrong magnetic order, or give one to a crystal that really has none."], "caution": "Some of these results are doubtful; see the notes after them.", "structure": {"cell": {"a": 12.655, "b": 10.387, "c": 7.372, "beta": 117.67}, "sites": [["Cu", "2a", 0, 0, 0], ["C", "8j", 0.0528, 0.2509, 0.2591], ["C", "8j", 0.1114, 0.0691, 0.4207], ["C", "8j", 0.1468, 0.1634, 0.5671], ["O", "4i", 0.406, 0, 0.3165], ["O", "4i", 0.368, 0, -0.03], ["O", "8j", 0.2401, 0.1142, 0.0678], ["N", "8j", 0.0534, 0.1254, 0.229], ["N", "8j", 0.1091, 0.2764, 0.4608], ["H", "8j", 0.0131, 0.3247, 0.1447], ["H", "8j", 0.1143, 0.3641, 0.5262], ["H", "8j", 0.1919, 0.1608, 0.732], ["Cl", "4i", 0.3116, 0, 0.1017]], "relaxed_in": "r²SCAN+rVV10", "before_relaxation": {"source": "a measured one from the Crystallography Open Database", "space_group": "C2/m", "cell": {"a": 13.038, "b": 10.793, "c": 7.419, "beta": 117.5}, "sites": [["Cu", "2a", 0, 0, 0], ["C", "8j", 0.0621, 0.2418, 0.2604], ["C", "8j", 0.1082, 0.0667, 0.4193], ["C", "8j", 0.1432, 0.1565, 0.5632], ["O", "4i", 0.3679, 0, 0.3352], ["O", "4i", 0.3858, 0, 0.0301], ["O", "8j", 0.2496, 0.0956, 0.0555], ["N", "8j", 0.0578, 0.1211, 0.229], ["N", "8j", 0.1123, 0.2655, 0.4601], ["H", "8j", 0.0346, 0.3031, 0.1782], ["H", "8j", 0.133, 0.3311, 0.5299], ["H", "8j", 0.1904, 0.1577, 0.7154], ["Cl", "4i", 0.3148, 0, 0.1194]]}}, "values": {"formation_energy_eV_per_atom": -0.114, "energy_above_hull_meV_per_atom": 543, "cohesive_energy_eV_per_atom": 4.5, "band_gap_eV": 1.37, "gap_is_direct": false, "least_direct_gap_eV": 1.39, "density_g_per_cm3": 2.05, "volume_Å3_per_atom": 9.98, "magnetic_order": "ferromagnetic", "kind_of_order_is_decided_in_this_method": false, "net_moment_μB_per_formula_unit": 1.0, "covalent_groups_of_non_metals_per_formula_unit": {"C6H6N4": 2, "ClO4": 2}, "dimensions_of_bonding": 0, "is_polar": false, "nearest_neighbours_Å": {"N–H": 1.02, "C–H": 1.08, "C–N": 1.32, "C–C": 1.37, "O–Cl": 1.44, "Cu–N": 1.99}, "neighbours": {"Cu": "4 N at 1.99 Å [CuN₄ square, angles 82 to 98°]", "C1": "1 H at 1.08 Å and 2 N at 1.32 and 1.34 Å (N–C–N 110°)", "C2": "2 C at 1.37 and 1.43 Å and 1 N at 1.38 Å", "C3": "1 H at 1.08 Å, 1 N at 1.37 Å and 1 C at 1.37 Å (N–C–C 105°)", "O1, O2 and O3": "1 Cl at 1.44 to 1.48 Å", "N1": "2 C at 1.32 and 1.38 Å (107° apart) and 1 Cu at 1.99 Å", "N2": "1 H at 1.02 Å and 2 C at 1.34 and 1.37 Å (C–N–C 109°)", "H1 and H3": "1 C at 1.08 Å", "H2": "1 N at 1.02 Å, facing 1 O at 1.92 Å (N–H···O 161°)", "Cl": "4 O (2 at 1.44, 1 at 1.45 and 1 at 1.48 Å)"}, "lowest_mixture_of_other_formulas": [{"formula": "C3H3O3N3", "space_group": "C2/c", "share_of_atoms": 0.372, "formation_energy_eV_per_atom": -0.711, "structure_is_from": "the Materials Project"}, {"formula": "NH4Cl", "space_group": "P-43m", "share_of_atoms": 0.279, "formation_energy_eV_per_atom": -0.706, "structure_is_from": "the Materials Project"}, {"formula": "CO2", "space_group": "Pa-3", "share_of_atoms": 0.14, "formation_energy_eV_per_atom": -1.384, "structure_is_from": "the Materials Project"}, {"formula": "C", "share_of_atoms": 0.14}, {"formula": "N2", "space_group": "P4_2/mnm", "share_of_atoms": 0.046, "formation_energy_eV_per_atom": -0.047, "structure_is_from": "the Materials Project"}, {"formula": "Cu", "share_of_atoms": 0.023}], "energy_above_that_mixture_meV_per_atom": 543}, "measured": ["The calculation began from the structure of COD 4502068 (Murata et al., Crystal Growth & Design, 2010, doi:10.1021/cg100958r).", "Measured: volume 10.77 Å³/atom (296 K, diffraction)."], "notes_on_the_results": {"notes": ["DFT reaches this structure both by itself and after a learned potential has taken the relaxation's first steps. No distortion of lower symmetry was looked for, except any that an order of spins or orbitals brings, so the crystal may be unstable against one.", "The crystal's relaxation moved far from the starting structure.", "Its volume ends 7% smaller than in the measured structure from which it began. The calculation leaves out thermal and zero-point expansion.", "The strongest bonds, judged by their lengths, form separate CuC₁₂N₈H₁₂ and ClO₄ groups, and the shortest contact between those is O–H at 1.92 Å. Between atoms other than H it is O–O at 2.65 Å.", "The magnetic order is undecided, since the lowest states are too close to rank with confidence. The spins lie 7.4 Å or more apart and hardly couple, so they would be paramagnetic at all but the lowest temperatures.", "The band gap runs from the top of the valence bands at the zone-boundary point k = (0, 0, 0.5) in the majority spin to the bottom of the conduction bands at the zone-boundary point k = (0.5, 0.5, −0.5) in the other. The least direct gap within one spin lies at the zone-boundary point k = (0, 0, 0.5). Here k is in the reciprocal axes of the conventional cell."]}, "run_times": {"relaxation_and_ground_state": ["The learned potential PET-MAD, first guess at the structure, which DFT may not use (43 atoms): 30 s on 4 vCPUs (Intel Xeon).", "r²SCAN+rVV10 single point, 13 runs: from 7 s (43 atoms, 18 k-points, light settings) to 16 s (86 atoms, 12 k-points, spin-polarised, light settings) on 16 vCPUs (AMD EPYC), summing to 2.3 min.", "r²SCAN+rVV10 relaxation, 6 runs (spin-polarised): from 15 s (43 atoms, 24 k-points, 2 steps) to 41 s (43 atoms, 24 k-points, 13 steps) on 16 vCPUs (AMD EPYC), summing to 2.7 min.", "r²SCAN+rVV10 single point with band energies, 3 runs (43 atoms, 96 k-points, spin-polarised): from 26 s (bands at 15 k-points) to 36 s (bands at 64 k-points) on 16 vCPUs (AMD EPYC), summing to 93 s.", "Together these used 1.8 vCPU-hours."]}}